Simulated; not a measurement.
{"series": "Responses to fields and strains: ZrO2 with 2n La on cation sites and n anion vacancies, in a cell of 32 formula units, as a (001) film at -2% strain", "what_changes": "the number n", "about": "These values are gathered from the members' own records, and the series may have further members that aren't given here. A pair of members is compared in the methods that have both. The methods disagree on it if two put it in opposite orders, each by more than any stated margin, and it's otherwise too close to tell if one is within that margin. Signs are counted likewise. A percentage is null where the mean size is within the margin. Agreement between methods doesn't show that they're right.", "quantities": [{"quantity": "the polar phase's static permittivity normal to the film", "methods_and_checks": ["DFT, for one domain at 0 K, from structures that the learned potential PET-MAD proposed. Each functional has its own relaxations. Against measurements, the static permittivity of stress-free cells in r²SCAN+rVV10 had errors of −31 to +145% (8 values) in HfO2 and its alloys and −11 to +27% (6 values) in ZrO2 and its alloys."], "members": [{"member": "n = 0 (Zr32O64)", "r²SCAN+rVV10": 25.7, "r²SCAN": 26.4, "PBEsol": 26.4, "LDA": 24.9}, {"member": "n = 1 (Zr30La2O63)", "r²SCAN+rVV10": 32.2, "r²SCAN": 30.4, "PBEsol": 30.4, "LDA": 29.9}, {"member": "n = 2 (Zr28La4O62)", "note": "No value in r²SCAN+rVV10. It relaxed to a structure nearer to the tetragonal phase."}], "agreement": {"margin": 0.3, "all methods": {"on_each_member's_sign": {"agree": 2, "disagree": 0}, "on_each_pair's_order": {"agree": 1, "disagree": 0}}, "r²SCAN against r²SCAN+rVV10": {"on_each_member's_sign": {"agree": 2, "disagree": 0}, "on_each_pair's_order": {"agree": 1, "disagree": 0}, "mean_difference": -0.55, "mean_absolute_difference_as_percent_of_the_mean_size": 4.3, "mean_absolute_difference_in_changes_between_members_as_percent_of_their_mean_size": 38.5}, "PBEsol against r²SCAN+rVV10": {"on_each_member's_sign": {"agree": 2, "disagree": 0}, "on_each_pair's_order": {"agree": 1, "disagree": 0}, "mean_difference": -0.55, "mean_absolute_difference_as_percent_of_the_mean_size": 4.3, "mean_absolute_difference_in_changes_between_members_as_percent_of_their_mean_size": 38.5}, "LDA against r²SCAN+rVV10": {"on_each_member's_sign": {"agree": 2, "disagree": 0}, "on_each_pair's_order": {"agree": 1, "disagree": 0}, "mean_difference": -1.55, "mean_absolute_difference_as_percent_of_the_mean_size": 5.4, "mean_absolute_difference_in_changes_between_members_as_percent_of_their_mean_size": 23.1}}}, {"quantity": "the polar phase's e33, in C/m²", "methods_and_checks": ["DFT, for one domain at 0 K, from structures that the learned potential PET-MAD proposed. Each functional has its own relaxations. Signs are for an axis along the polarisation, as counted from the fluorite structure. This quantity wasn't checked against measurements in HfO2 or ZrO2."], "members": [{"member": "n = 0 (Zr32O64)", "r²SCAN+rVV10": -0.98, "r²SCAN": -0.76, "PBEsol": -0.9, "LDA": -1.19}, {"member": "n = 1 (Zr30La2O63)", "r²SCAN+rVV10": -0.92, "r²SCAN": -0.81, "PBEsol": -1.05, "LDA": -1.44}, {"member": "n = 2 (Zr28La4O62)", "note": "No value in r²SCAN+rVV10. It relaxed to a structure nearer to the tetragonal phase."}], "agreement": {"margin": 0.015, "all methods": {"on_each_member's_sign": {"agree": 2, "disagree": 0}, "on_each_pair's_order": {"agree": 0, "disagree": 1}}, "r²SCAN against r²SCAN+rVV10": {"on_each_member's_sign": {"agree": 2, "disagree": 0}, "on_each_pair's_order": {"agree": 0, "disagree": 1}, "mean_difference": 0.165, "mean_absolute_difference_as_percent_of_the_mean_size": 17.4, "mean_absolute_difference_in_changes_between_members_as_percent_of_their_mean_size": 183.3}, "PBEsol against r²SCAN+rVV10": {"on_each_member's_sign": {"agree": 2, "disagree": 0}, "on_each_pair's_order": {"agree": 0, "disagree": 1}, "mean_difference": -0.025, "mean_absolute_difference_as_percent_of_the_mean_size": 11.1, "mean_absolute_difference_in_changes_between_members_as_percent_of_their_mean_size": 350.0}, "LDA against r²SCAN+rVV10": {"on_each_member's_sign": {"agree": 2, "disagree": 0}, "on_each_pair's_order": {"agree": 0, "disagree": 1}, "mean_difference": -0.365, "mean_absolute_difference_as_percent_of_the_mean_size": 38.4, "mean_absolute_difference_in_changes_between_members_as_percent_of_their_mean_size": 516.7}}}, {"quantity": "the polar phase's d33 with its plane clamped, in pm/V", "methods_and_checks": ["DFT, for one domain at 0 K, from structures that the learned potential PET-MAD proposed. Each functional has its own relaxations. Signs are for an axis along the polarisation, as counted from the fluorite structure. This quantity wasn't checked against measurements in HfO2 or ZrO2."], "members": [{"member": "n = 0 (Zr32O64)", "r²SCAN+rVV10": -2.43, "r²SCAN": -1.87, "PBEsol": -2.28, "LDA": -2.91}, {"member": "n = 1 (Zr30La2O63)", "r²SCAN+rVV10": -2.61, "r²SCAN": -2.28, "PBEsol": -2.97, "LDA": -3.91}, {"member": "n = 2 (Zr28La4O62)", "note": "No value in r²SCAN+rVV10. It relaxed to a structure nearer to the tetragonal phase."}], "agreement": {"margin": 0.05, "all methods": {"on_each_member's_sign": {"agree": 2, "disagree": 0}, "on_each_pair's_order": {"agree": 1, "disagree": 0}}, "r²SCAN against r²SCAN+rVV10": {"on_each_member's_sign": {"agree": 2, "disagree": 0}, "on_each_pair's_order": {"agree": 1, "disagree": 0}, "mean_difference": 0.445, "mean_absolute_difference_as_percent_of_the_mean_size": 17.7, "mean_absolute_difference_in_changes_between_members_as_percent_of_their_mean_size": 127.8}, "PBEsol against r²SCAN+rVV10": {"on_each_member's_sign": {"agree": 2, "disagree": 0}, "on_each_pair's_order": {"agree": 1, "disagree": 0}, "mean_difference": -0.105, "mean_absolute_difference_as_percent_of_the_mean_size": 10.1, "mean_absolute_difference_in_changes_between_members_as_percent_of_their_mean_size": 283.3}, "LDA against r²SCAN+rVV10": {"on_each_member's_sign": {"agree": 2, "disagree": 0}, "on_each_pair's_order": {"agree": 1, "disagree": 0}, "mean_difference": -0.89, "mean_absolute_difference_as_percent_of_the_mean_size": 35.3, "mean_absolute_difference_in_changes_between_members_as_percent_of_their_mean_size": 455.6}}}, {"quantity": "the monoclinic phase's static permittivity normal to the film, with its long axis (when stress-free) along the film's normal and its twofold axis in the film's plane", "methods_and_checks": ["DFT, for one domain at 0 K, from structures that the learned potential PET-MAD proposed. Each functional has its own relaxations. Against measurements, the static permittivity of stress-free cells in r²SCAN+rVV10 had errors of −31 to +145% (8 values) in HfO2 and its alloys and −11 to +27% (6 values) in ZrO2 and its alloys."], "members": [{"member": "n = 0 (Zr32O64)", "r²SCAN+rVV10": 16.0, "r²SCAN": 16.2, "PBEsol": 16.4, "LDA": 15.6}, {"member": "n = 1 (Zr30La2O63)", "r²SCAN+rVV10": 17.3, "r²SCAN": 17.4, "PBEsol": 17.6, "LDA": 16.7}, {"member": "n = 2 (Zr28La4O62)", "r²SCAN+rVV10": 19.6, "r²SCAN": 19.1, "PBEsol": 19.9, "LDA": 19.7}], "agreement": {"margin": 0.2, "all methods": {"on_each_member's_sign": {"agree": 3, "disagree": 0}, "on_each_pair's_order": {"agree": 3, "disagree": 0}}, "r²SCAN against r²SCAN+rVV10": {"on_each_member's_sign": {"agree": 3, "disagree": 0}, "on_each_pair's_order": {"agree": 3, "disagree": 0}, "mean_difference": -0.0667, "mean_absolute_difference_as_percent_of_the_mean_size": 1.5, "mean_absolute_difference_in_changes_between_members_as_percent_of_their_mean_size": 19.4}, "PBEsol against r²SCAN+rVV10": {"on_each_member's_sign": {"agree": 3, "disagree": 0}, "on_each_pair's_order": {"agree": 3, "disagree": 0}, "mean_difference": 0.333, "mean_absolute_difference_as_percent_of_the_mean_size": 1.9, "mean_absolute_difference_in_changes_between_members_as_percent_of_their_mean_size": 2.8}, "LDA against r²SCAN+rVV10": {"on_each_member's_sign": {"agree": 3, "disagree": 0}, "on_each_pair's_order": {"agree": 3, "disagree": 0}, "mean_difference": -0.3, "mean_absolute_difference_as_percent_of_the_mean_size": 2.1, "mean_absolute_difference_in_changes_between_members_as_percent_of_their_mean_size": 19.4}}}, {"quantity": "the tetragonal phase's static permittivity normal to the film, with its fourfold axis along the film's normal", "methods_and_checks": ["DFT, for one domain at 0 K, from structures that the learned potential PET-MAD proposed. Each functional has its own relaxations. Against measurements, the static permittivity of stress-free cells in r²SCAN+rVV10 had errors of −31 to +145% (8 values) in HfO2 and its alloys and −11 to +27% (6 values) in ZrO2 and its alloys."], "members": [{"member": "n = 1 (Zr30La2O63)", "note": "In r²SCAN and PBEsol the tetragonal cell has distorted with the cell's own period, and only 53 to 76% of the Hf and Zr that could have eight bonds keep them. That can halve its permittivity. The other methods are in a less distorted form.", "r²SCAN+rVV10": 20.5, "r²SCAN": 20.9, "PBEsol": 22.0, "LDA": 22.0}, {"member": "n = 2 (Zr28La4O62)", "note": "In r²SCAN+rVV10, r²SCAN and PBEsol the tetragonal cell has distorted with the cell's own period, and only 52 to 76% of the Hf and Zr that could have eight bonds keep them. That can halve its permittivity.", "r²SCAN+rVV10": 23.3, "r²SCAN": 23.4, "PBEsol": 25.6, "LDA": 25.0}], "agreement": {"margin": 0.2, "all methods": {"on_each_member's_sign": {"agree": 2, "disagree": 0}, "on_each_pair's_order": {"agree": 1, "disagree": 0}}, "r²SCAN against r²SCAN+rVV10": {"on_each_member's_sign": {"agree": 2, "disagree": 0}, "on_each_pair's_order": {"agree": 1, "disagree": 0}, "mean_difference": 0.25, "mean_absolute_difference_as_percent_of_the_mean_size": 1.1, "mean_absolute_difference_in_changes_between_members_as_percent_of_their_mean_size": 10.7}, "PBEsol against r²SCAN+rVV10": {"on_each_member's_sign": {"agree": 2, "disagree": 0}, "on_each_pair's_order": {"agree": 1, "disagree": 0}, "mean_difference": 1.9, "mean_absolute_difference_as_percent_of_the_mean_size": 8.7, "mean_absolute_difference_in_changes_between_members_as_percent_of_their_mean_size": 28.6}, "LDA against r²SCAN+rVV10": {"on_each_member's_sign": {"agree": 2, "disagree": 0}, "on_each_pair's_order": {"agree": 1, "disagree": 0}, "mean_difference": 1.6, "mean_absolute_difference_as_percent_of_the_mean_size": 7.3, "mean_absolute_difference_in_changes_between_members_as_percent_of_their_mean_size": 7.1}}}]}